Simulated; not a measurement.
{"formula": "RuP4", "space_group": "P-1", "property": "an insulator's quasiparticle gap, as photoemission measures it", "method": {"name": "G₀W₀, starting from the crystal as relaxed in r²SCAN", "program": "dft", "settings": {"start": "PBE"}, "as_run": ["G₀W₀ from PBE, by the DFT code, on the structure that r²SCAN relaxed in the DFT code, with the screening's full dependence on frequency and without spin–orbit coupling or phonons."], "by_quantity": ["band gap, least direct gap: G₀W₀ from PBE"], "in_general": "One step of many-body perturbation theory corrects a starting functional's band edges for screened exchange and correlation. Excitons, phonons and spin–orbit coupling, which usually lower absorption edges, are left out. Started from r²SCAN it averaged 0.1 eV above 24 simple solids' measured gaps, and started from HSE06 0.3, scattering by 0.2. From r²SCAN, shallow filled d levels left gaps too narrow, by 1.4 eV in CuCl and 0.5 in ZnO, probably partly because our basis is incomplete. The DFT code calculates the quasiparticle levels. Our own scripts extrapolate them in plane waves and k-points, interpolate the corrections onto the crystal's denser bands, and for heavy atoms may estimate spin–orbit coupling from its effect in r²SCAN.", "caveats": ["One step of GW depends on its start. From PBE it usually leaves gaps too narrow, most with shallow filled d levels, or where it more than doubles PBE's gap."]}, "notes": ["G₀W₀ from PBE, by the DFT code, on the structure that r²SCAN relaxed in the DFT code, with the screening's full dependence on frequency and without spin–orbit coupling or phonons."], "caution": "Some of these results are doubtful; see the notes after them.", "values": {"band_gap_by_G₀W₀_from_PBE_in_eV": 1.51, "least_direct_gap_by_G₀W₀_from_PBE_in_eV": 1.7, "excess_of_the_least_direct_gap_over_the_band_gap_by_G₀W₀_from_PBE_in_eV": 0.18}, "structure": {"cell": {"a": 4.732, "b": 7.17, "c": 7.548, "alpha": 111.1, "beta": 90.37, "gamma": 100.52}, "sites": [["Ru", "1a", 0, 0, 0], ["Ru", "2i", 0.0587, 0.6265, 0.3291], ["P", "2i", 0.1787, 0.1616, 0.7849], ["P", "2i", 0.2059, 0.7042, 0.8759], ["P", "2i", 0.273, 0.4272, 0.4508], ["P", "2i", 0.3409, 0.914, 0.5625], ["P", "2i", 0.3912, 0.1691, 0.2316], ["P", "2i", 0.4016, 0.6317, 0.0993]], "relaxed_in": "r²SCAN", "starting_structure": "a measured one from the Crystallography Open Database"}, "notes_on_the_results": {"notes": ["Band gap by G₀W₀: 1.51 eV, indirect, from a point near k = (−0.23, 0.37, 0.23) to a point near k = (−0.18, 0.06, 0.36). At their nearest, the two edges' k-points lie 0.28 Å⁻¹ apart. The least direct gap is 1.70 eV, at a point near k = (−0.22, 0.3, 0.22). Here k is in the reciprocal axes of the conventional cell.", "In PBE, G₀W₀'s two edge states lie 1.09 eV apart. With bare exact exchange in place of PBE's exchange and correlation they would lie 6.9 eV apart, so screening takes back 5.4 eV. The quasiparticles' weights Z are 0.76 at the top and 0.76 at the bottom.", "Convergence: 32 k-points, with the screening and the empty bands cut off at 100 eV, give an unconverged 1.50 eV. Extrapolating the mesh, from 12 and 32 points, changes that by 0.00 eV. Extrapolating the basis, by runs with harder PAW files and cutoffs of up to 260 eV on a coarser mesh, and by a remainder that is fitted to higher cutoffs in small cells, changes it by +0.01 eV. An edge lies between the mesh's points, where the correction is interpolated. The numerical error is about ±0.07 eV, mostly from the basis.", "Spin–orbit coupling changes r²SCAN's gap by under 0.02 eV."], "on_the_method": {"caveats": ["An edge lies between the mesh's points, where the correction is interpolated. The numerical error is about ±0.07 eV, mostly from the basis."], "uncertainty_of_the_calculation": {"band gap": "0.07 eV"}}}, "run_times": {"this_calculation": ["G₀W₀@PBE quasiparticle energies with their ground state, 4 runs (15 atoms): from 18 s (2 k-points, 586 bands, 100 eV screening cutoff) to 2.5 min (12 k-points, 586 bands, 100 eV screening cutoff) on 4 vCPUs (AMD EPYC), summing to 4.6 min.", "G₀W₀@PBE quasiparticle energies with their ground state, 2 runs (15 atoms): 4.0 min (2 k-points, 2,283 bands, 260 eV screening cutoff) and 7.4 min (32 k-points, 586 bands, 100 eV screening cutoff) on 16 vCPUs.", "r²SCAN single point with band energies, 2 runs (15 atoms, 45 k-points): 7 s (bands at 16 k-points) and 7 s (bands at 5 k-points) on 4 vCPUs (AMD EPYC).", "r²SCAN+SOC single point with band energies (15 atoms, 45 k-points, with a search for the band edges over many further k-points): 65 s on 16 vCPUs (AMD EPYC).", "Together these used 3.6 vCPU-hours."]}}